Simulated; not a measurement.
{"formula": "Cs3CuHg2F9", "space_group": "C2/m", "property": "relaxed structure and formation energy", "method": {"name": "r²SCAN+U (U = 3 eV on Cu)", "program": "dft", "known_error": "On oxides, oxysalts and halides of mono- and divalent Cu in our tests, each left out of the fit of its elements' energies, it missed measured formation enthalpies by 0.02 eV per atom on average. Its competing phases and elements may have used any of our builds. Put on one zero, their energies agreed within 0.13 meV per atom in nine of ten, but about one magnetic run in fifty ended in another state."}, "notes": ["A learned potential took the relaxation's first steps, and DFT finished it. No distortion of lower symmetry was looked for, except any that an order of spins or orbitals brings, so the crystal may be unstable against one.", "The values with spin–orbit coupling rest on a further run, with no atom moved and the spins started along c. All the others leave it out.", "The hull is built from a list of measured and predicted phases of these elements, in the same method. Most of those were relaxed by a learned potential and then loosely by DFT, which in a few left the potential's cell as it was.", "The energies of the metals with a U, and of O₂, F₂ and Cl₂, each have a shift that is fitted to measured formation enthalpies.", "A label such as Cs1 counts that element's sites, in the structure's order.", "The formation energy is relative to bcc Cs, Cu's fitted energy, solid Hg and F₂'s fitted energy.", "Our list of phases has no other structure of this formula, so none was compared.", "Its gap is called direct or indirect in the zone of the magnetic cell, which is twice as large as the crystal's primitive cell and folds its bands.", "In our tests on five chlorides and bromides, the gap in r²SCAN with a U was up to 1.5 eV too narrow. We have tested no fluoride, whose gap may be several eV too narrow.", "r²SCAN+U can choose the wrong magnetic order, or give one to a crystal that really has none.", "With a U, an order of the d orbitals can distort a crystal far more than it really does."], "caution": "Some of these results are doubtful; see the notes after them.", "values": {"formation_energy_eV_per_atom": -2.267, "energy_above_hull_meV_per_atom": 13, "band_gap_eV": 1.79, "gap_is_direct": false, "least_direct_gap_eV": 2.15, "density_g_per_cm3": 6.46, "volume_Å3_per_atom": 17.73, "magnetic_order": "antiferromagnetic", "kind_of_order_is_decided_in_this_method": true, "net_moment_μB_per_formula_unit": 0.0, "formation_energy_with_spin_orbit_eV_per_atom": -2.259, "band_gap_with_spin_orbit_eV": 1.73, "dimensions_of_bonding": 3, "is_polar": false, "nearest_neighbours_Å": {"Cu–F": 1.94, "Hg–F": 2.21, "Cs–F": 3.02}, "neighbours": {"Cs1 and Cs2": "12 F at 3.02 to 3.23 Å [CsF₁₂ cuboctahedron]", "Cu": "6 F (4 at 1.94 and 2 at 2.31 Å) [CuF₆ octahedron, uneven bonds]", "Hg": "6 F at 2.21 to 2.39 Å [HgF₆ octahedron, angles 85 to 93°]", "F1 and F2": "2 Hg at 2.28 to 2.30 Å (180° apart) and 4 Cs at 3.12 to 3.16 Å", "F3": "1 Hg at 2.21 Å, 1 Cu at 2.31 Å (Hg–F–Cu 178°) and 4 Cs (1 at 3.02, 2 at 3.12 and 1 at 3.23 Å)", "F4": "1 Cu at 1.94 Å, 1 Hg at 2.39 Å (Cu–F–Hg 177°) and 4 Cs at 3.15 to 3.23 Å"}, "shortest_distances_of_other_pairs_Å": {"Cs–Hg": 3.77, "Cs–Cu": 3.83}, "lowest_mixture_of_other_formulas": [{"formula": "Cs2CuHgF6", "space_group": "I4/mmm", "share_of_atoms": 0.667, "formation_energy_eV_per_atom": -2.311, "structure_is_from": "our own calculations"}, {"formula": "CsHgF3", "space_group": "Pm-3m", "share_of_atoms": 0.333, "formation_energy_eV_per_atom": -2.215, "structure_is_from": "the Materials Project"}], "energy_above_that_mixture_meV_per_atom": 13}, "structure": {"cell": {"a": 11.008, "b": 6.241, "c": 7.742, "beta": 91.28}, "sites": [["Cs", "2a", 0, 0, 0], ["Cs", "4i", 0.3298, 0, 0.6676], ["Cu", "2c", 0, 0, 0.5], ["Hg", "4i", 0.339, 0, 0.1812], ["F", "2b", 0, 0.5, 0], ["F", "4e", 0.25, 0.25, 0], ["F", "4i", 0.1753, 0, 0.3407], ["F", "8j", 0.0689, 0.2213, 0.6492]], "relaxed_in": "r²SCAN+U (U = 3 eV on Cu)", "before_relaxation": {"source": "a calculated one from the Alexandria database", "space_group": "P-3m1", "cell": {"a": 6.373, "c": 7.839}, "sites": [["Cs", "1a", 0, 0, 0], ["Cs", "2d", "1/3", "2/3", 0.3315], ["Cu", "1b", 0, 0, 0.5], ["Hg", "2d", "1/3", "2/3", 0.8154], ["F", "3e", 0.5, 0, 0], ["F", "6i", 0.1542, 0.8458, 0.6506]]}}, "notes_on_the_results": {"notes": ["The crystal's relaxation began in space group P-3m1 with 15 atoms in the primitive cell, and didn't keep that symmetry.", "Through its 6 F, Cu shares corners with 6 Hg. Through its 6 F, Hg shares corners with 3 Cu and 3 Hg (Hg–F–Hg 180°). That count leaves out Cs.", "Occupations of the d shells' natural orbitals, out of 1 for each spin, with U = 3 eV on Cu: Cu, majority 1.00 × 2, 0.99 × 3 and minority 1.00 × 3, 0.99, 0.22.", "The electrons with a U may settle in several states, and this is the lowest that a search found in this cell. The orbitals with a U have less symmetry than the starting structure, and the atoms were free to follow."]}, "run_times": {"relaxation_and_ground_state": ["The learned potential PET-MAD, first guess at the structure, which DFT may not use (15 atoms): 11 s on 4 vCPUs (Intel Xeon).", "r²SCAN+U single point (15 atoms, 36 k-points, spin-polarised): 37 s on 4 vCPUs (Intel Xeon).", "r²SCAN+U search for the lowest filling of the orbitals, 3 runs (spin-polarised, light settings): from 41 s (30 atoms, 8 k-points) to 3.0 min (15 atoms, 18 k-points) on 4 vCPUs (Intel Xeon), summing to 4.7 min.", "r²SCAN+U single point, 12 runs (15 atoms): from 10 s (36 k-points, light settings) to 38 s (36 k-points, spin-polarised) on 4 vCPUs (Intel Xeon), summing to 5.3 min.", "r²SCAN+U single point, 10 runs (spin-polarised): from 12 s (30 atoms, 12 k-points, light settings) to 58 s (30 atoms, 72 k-points) on 16 vCPUs (Intel Xeon), summing to 3.6 min.", "r²SCAN+U relaxation, 3 runs (15 atoms, 36 k-points, spin-polarised): from 15 s to 23 s (both of those: 6 steps) on 16 vCPUs (Intel Xeon), summing to 57 s.", "r²SCAN+U single point with band energies, 4 runs (30 atoms, spin-polarised): from 31 s (12 k-points, bands at 13 k-points) to 1.8 min (72 k-points, bands at 85 k-points) on 16 vCPUs (Intel Xeon), summing to 4.8 min.", "r²SCAN+U+SOC single point with band energies (30 atoms, 12 k-points, bands at 13 k-points): 97 s on 16 vCPUs (Intel Xeon).", "Together these used 3.7 vCPU-hours."]}}